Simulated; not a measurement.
{"formula": "LiTlBi2O6", "space_group": "R3", "property": "relaxed structure and formation energy", "method": {"name": "r²SCAN", "program": "dft", "known_error": "On oxides and halides in our tests, it missed measured formation enthalpies by 0.07 eV per atom and volumes by 1% on average. Its competing phases and elements may have used any of our builds. Put on one zero, their energies agreed within 0.13 meV per atom in nine of ten, but about one magnetic run in fifty ended in another state."}, "notes": ["A learned potential took the relaxation's first steps, and DFT finished it. No distortion of lower symmetry was looked for, except any that an order of spins or orbitals brings, so the crystal may be unstable against one.", "The values with spin–orbit coupling rest on a further run, with no atom moved. All the others leave it out. In our tests on four compounds of Pb, formation energies lay 0.12 eV per atom below measured enthalpies on average without the coupling, and 0.03 below with it.", "The hull is built from a list of measured and predicted phases of these elements, in the same method. Most of those were relaxed by a learned potential and then loosely by DFT, which in a few left the potential's cell as it was.", "Without spin–orbit coupling, which lowers free atoms of Tl, Pb, Bi and Po, the cohesive energy is too high.", "A label such as Bi1 counts that element's sites, in the structure's order.", "The formation energy is relative to bcc Li, hcp Tl, rhombohedral Bi and O₂ molecules.", "Our list of phases has no other structure of this formula, so none was compared.", "The gap in r²SCAN is typically 20 to 30% too narrow, by our tests."], "structure": {"cell": {"a": 5.645, "c": 15.114}, "sites": [["Li", "3a", 0, 0, 0], ["Tl", "3a", 0, 0, 0.4999], ["Bi", "3a", 0, 0, 0.2253], ["Bi", "3a", 0, 0, 0.7114], ["O", "9b", 0.0141, 0.296, 0.6197], ["O", "9b", 0.0321, 0.6917, 0.7806]], "relaxed_in": "r²SCAN", "before_relaxation": {"source": "a calculated one from the Alexandria database", "space_group": "R3", "cell": {"a": 5.723, "c": 15.32}, "sites": [["Li", "3a", 0, 0, 0], ["Tl", "3a", 0, 0, 0.4999], ["Bi", "3a", 0, 0, 0.2225], ["Bi", "3a", 0, 0, 0.7105], ["O", "9b", 0.0118, 0.2963, 0.618], ["O", "9b", 0.0353, 0.6892, 0.7797]]}}, "values": {"formation_energy_eV_per_atom": -1.132, "energy_above_hull_meV_per_atom": 62, "cohesive_energy_eV_per_atom": 3.66, "band_gap_eV": 1.11, "gap_is_direct": false, "least_direct_gap_eV": 1.3, "density_g_per_cm3": 8.66, "volume_Å3_per_atom": 13.91, "magnetic_order": "none", "formation_energy_with_spin_orbit_eV_per_atom": -1.026, "band_gap_with_spin_orbit_eV": 1.06, "least_direct_gap_with_spin_orbit_eV": 1.27, "dimensions_of_bonding": 3, "is_polar": true, "nearest_neighbours_Å": {"Li–O": 2.09, "Bi–O": 2.11, "Tl–O": 2.19}, "neighbours": {"Li": "6 O (3 at 2.09 and 3 at 2.47 Å) [LiO₆ octahedron, uneven bonds, angles 77 to 109°]", "Tl": "6 O (3 at 2.19 and 3 at 2.44 Å)", "Bi1": "6 O (3 at 2.27 and 3 at 2.45 Å) [BiO₆ octahedron, angles 78 to 105°]", "Bi2": "6 O (3 at 2.11 and 3 at 2.14 Å) [BiO₆ octahedron, angles 83 to 98°]", "O1": "1 Li at 2.09 Å, 2 Bi at 2.14 and 2.27 Å and 1 Tl at 2.44 Å", "O2": "2 Bi at 2.11 and 2.45 Å, 1 Tl at 2.19 Å and 1 Li at 2.47 Å"}, "shortest_distances_of_other_pairs_Å": {"Tl–Bi": 3.2, "Li–Bi": 3.33, "Bi–Bi": 3.99}, "lowest_mixture_of_other_formulas": [{"formula": "Bi4O7", "space_group": "P-1", "share_of_atoms": 0.367, "formation_energy_eV_per_atom": -1.197, "structure_is_from": "the Materials Project"}, {"formula": "Tl2O3", "space_group": "Ia-3", "share_of_atoms": 0.25, "formation_energy_eV_per_atom": -0.783, "structure_is_from": "the Materials Project"}, {"formula": "LiBiO3", "space_group": "Pccn", "share_of_atoms": 0.25, "formation_energy_eV_per_atom": -1.342, "structure_is_from": "the Materials Project"}, {"formula": "Li3BiO4", "space_group": "P4_2/mnm", "share_of_atoms": 0.133, "formation_energy_eV_per_atom": -1.675, "structure_is_from": "the Materials Project"}], "energy_above_that_mixture_meV_per_atom": 62}, "notes_on_the_results": {"notes": ["Through its 6 O, Li shares a face with 1 Bi, edges with 3 Bi, and corners with 6 Tl and 3 Bi. Through its 6 O, Tl shares a face with 1 Bi, edges with 3 Bi, and corners with 6 Li and 3 Bi. Through its 6 O, Bi1 shares a face with 1 Li, edges with 3 Tl, and corners with 3 Li and 6 Bi (Bi–O–Bi 130 to 137°). Through its 6 O, Bi2 shares a face with 1 Tl, edges with 3 Li, and corners with 3 Tl and 6 Bi (Bi–O–Bi 130 to 137°).", "No moments survive from a start with parallel spins.", "The band gap is indirect, from a point near k = (0.04, 0.33, 1.34) to the zone-boundary point k = (0, 0, 1.5). The least direct gap lies at the zone-boundary point k = (0, 0, 1.5). Here k is in the reciprocal axes of the conventional cell."]}, "run_times": {"relaxation_and_ground_state": ["The learned potential PET-MAD, first guess at the structure, which DFT may not use (10 atoms): 11 s on 4 vCPUs (AMD EPYC).", "r²SCAN single point, 3 runs (10 atoms): from 7 s (50 k-points) to 20 s (320 k-points) on 4 vCPUs (Intel Xeon), summing to 42 s.", "r²SCAN relaxation (10 atoms, 4×4×4 k-mesh, 8 steps): 17 s on 4 vCPUs (Intel Xeon).", "r²SCAN single point with band energies, 3 runs (10 atoms, 4×4×4 k-mesh): from 10 s (bands at 19 k-points) to 23 s (bands at 90 k-points) on 4 vCPUs (Intel Xeon), summing to 47 s.", "r²SCAN+SOC single point with band energies (10 atoms, 50 k-points, bands at 9 k-points): 17 s on 4 vCPUs (Intel Xeon).", "Together these used 8.9 vCPU-minutes."]}}